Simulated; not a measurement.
{"formula": "Sr2ZnO3", "space_group": "C2/c", "property": "band gap", "method": {"name": "HSE06, without phonons or spin–orbit coupling, but for the values that name the coupling", "program": "dft"}, "structure": {"cell": {"a": 5.595, "b": 10.889, "c": 11.906, "beta": 93.97}, "sites": [["Sr", "8f", 0.2325, 0.1045, 0.4255], ["Sr", "8f", 0.2311, 0.2086, 0.8481], ["Zn", "8f", 0.2214, 0.4953, 0.3384], ["O", "4e", 0, 0.6066, 0.25], ["O", "4e", 0, 0.9872, 0.25], ["O", "8f", 0.1753, 0.3208, 0.3694], ["O", "8f", 0.2223, 0.0998, 0.0281]], "relaxed_in": "r²SCAN", "starting_structure": "a calculated one from the Alexandria database"}, "values": {"band_gap_eV": 4.17, "gap_type": "direct", "valence_top_at": "Γ", "conduction_bottom_at": "Γ", "least_direct_gap_eV": 4.17, "band_gap_with_spin_orbit_eV": 4.17}, "ground_state": {"method": "r²SCAN", "program": "dft", "energy_above_hull_meV_per_atom": 10, "band_gap_eV": 3.14, "magnetic_order": "none"}, "notes_on_the_results": {"notes": ["Spin–orbit coupling doesn't change the gap in r²SCAN on this structure, and so is taken not to change HSE06's."], "on_the_method": {"known_error": "In our tests on crystals other than halides to which it gave 4 to 6 eV, HSE06 missed 14 measured band gaps by 0.4 eV on average, nearly always too narrow, and 28 edges of absorption by as much, either way."}}, "run_times": {"this_property": ["HSE06 single point with band energies (24 atoms, 24 k-points, bands at 1 k-point): 70 s on 16 vCPUs (AMD EPYC).", "r²SCAN+SOC single point with band energies (24 atoms, 30 k-points, with a search for the band edges): 6.3 min on 16 vCPUs (AMD EPYC).", "Together these used 2.0 vCPU-hours.", "Of these, the runs added for a study of the band edges with spin–orbit coupling used 1.7 vCPU-hours."]}}